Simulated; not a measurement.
{"formula": "Mg2HgS3", "space_group": "Fdd2", "property": "point defect", "of": {"defect": "Pm on Hg's site"}, "method": {"name": "HSE06 supercell at one k-point, with the atoms held where r²SCAN left them after a search in PBEsol, and corrected for its size, with the 4f electrons of Pm held in the core, as many as Pm³⁺ has", "program": "VASP 6.6.1, with our DFT code for the band gap and the permittivities, and pydefect 0.10.1 for the correction", "known_error": "This sort of defect wasn't checked systematically, but donors' levels deeper than 0.1 eV were 0.3 eV from measured ones on average, and anion vacancies' 0.5 eV; any level at which the 4f shell of Pm gains or loses an electron is missing, and so is any charge that needs one."}, "notes": ["Charges from +1 to −1 were calculated, in a supercell of 72 atoms whose images lie 11.5 Å apart. There, at one mean-value k-point, away from Γ, VASP relaxed twelve defect structures with PBEsol, and then, with r²SCAN, the best at each charge that the defect held. A relaxation stops, often at its first step in the second functional, once it is predicted to gain under 4 meV more in the first or 8 meV in the second, and that gain is counted. One that runs out of steps may have up to 50 meV left. The size correction (after Kumagai and Oba) uses a static permittivity of 9.1 to 9.9 by axis.", "VASP then ran HSE06 on four of the defect's structures and on the perfect cell, with the atoms held. Those are the states that were stable in r²SCAN or might become so, and the hybrid hasn't tested any other charge. The valence-band top is the perfect cell's highest level, moved by r²SCAN's step from its k-point to the true top, and the gap of 2.7 eV is HSE06's by our DFT code. These values leave out spin–orbit coupling, which hardly changes the ground state's gap.", "The 4f electrons of Pm are held in the core, so any band edge, level or trapping that they would bring is left out.", "Only the nearest neighbours are listed, so longer bonds may be left out.", "The remaining notes are on the crystal's structure and ground state.", "The gap in r²SCAN is typically 20 to 30% too narrow, by our tests."], "caution": "Some of these results are doubtful; see the notes after them.", "structure": {"cell": {"a": 8.116, "b": 24.353, "c": 11.504}, "sites": [["Mg", "8a", 0, 0, 0], ["Mg", "8a", 0, 0, 0.4986], ["Mg", "16b", 0.0015, 0.1657, 0.4978], ["Hg", "16b", 0.0004, 0.3312, 0.4989], ["S", "16b", 0, 0.2455, 0.3684], ["S", "16b", 0.0102, 0.0811, 0.875], ["S", "16b", 0.0092, 0.4173, 0.8775]], "relaxed_in": "r²SCAN", "starting_structure": "a calculated one from the Alexandria database"}, "values": {"host_band_gap_eV": 2.75, "stable_charges": [1, 0], "transition_levels": [{"charges": "+1/0", "above_valence_band_eV": 2.7, "below_conduction_band_eV": 0.04, "kind": "shallow donor"}]}, "ground_state": {"method": "r²SCAN", "program": "our DFT code", "energy_above_hull_meV_per_atom": 34, "magnetic_order": "none"}, "notes_on_the_results": {"notes": ["As the Fermi level rises through the gap, the defect's charge goes from +1 to 0. (+1/0) is shallow: no deeper state of its electron was found, and a hydrogen-like model with a calculated band mass of 0.27 free-electron masses binds it by roughly 0.042 eV. No negative state was found to be stable in the gap (though −1 misses by only 0.02 eV).", "Counting from the valence-band top, the study from r²SCAN's energies, in the same gap, has (+1/−1) at 2.63 eV.", "At a charge of +1, it has 4 S at 2.67 to 2.70 Å, where Hg had 4 S at 2.57 Å.", "A shallow level's depth isn't the hybrid's own, since the model takes its mass and permittivity from the study in r²SCAN. HSE06 often makes so wide a gap too narrow, by a few tenths of an eV or, in the widest, by over 2 eV, so levels may lie further from one edge or both than is given, and one just inside the true gap may be missed."]}, "run_times": {"this_property": ["Our DFT code, r²SCAN single point (24 atoms, 25 k-points): 18 s on 4 vCPUs (AMD EPYC).", "Our DFT code, HSE06 single point (24 atoms, 25 k-points): 1.7 min on 32 vCPUs (AMD EPYC).", "Our DFT code, r²SCAN single point with band energies (24 atoms, 32 k-points, bands at 4 k-points): 32 s on 4 vCPUs (AMD EPYC).", "Our DFT code, r²SCAN DFPT Γ-point phonons, permittivity and Born charges with their ground state (24 atoms, 32 k-points, further k-points of its own for the field's response): 3.4 min on 16 vCPUs (AMD EPYC).", "pydefect, finite-size charge corrections, 16 runs: 2 to 6 s each on 4 vCPUs (AMD EPYC), summing to 49 s.", "Its runs, timed or not, include those on the perfect crystal, and the semilocal search for the defect's structures."]}}